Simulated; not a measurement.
{"formula": "MnCl4", "space_group": "P2/c", "property": "relaxed structure and formation energy", "method": {"name": "r²SCAN+U+rVV10 (U = 1.7 eV on Mn)", "program": "dft", "known_error": "On oxides and halides with a U in our tests, it missed measured formation enthalpies by 0.03 eV per atom and volumes by 2% on average. Its competing phases and elements may have used any of our builds. Put on one zero, their energies agreed within 0.13 meV per atom in nine of ten, but about one magnetic run in fifty ended in another state."}, "notes": ["A learned potential took the relaxation's first steps, and DFT finished it. No distortion of lower symmetry was looked for, except any that an order of spins or orbitals brings, so the crystal may be unstable against one.", "The hull is built from a list of measured and predicted phases of these elements, in the same method. Most of those were relaxed by a learned potential and then loosely by DFT, which in a few left the potential's cell as it was.", "The energies of the metals with a U, and of O₂, F₂ and Cl₂, each have a shift that is fitted to measured formation enthalpies.", "A label such as Cl1 counts that element's sites, in the structure's order.", "The formation energy is relative to Mn's fitted energy and Cl₂'s fitted energy.", "In our tests on five chlorides and bromides, the gap in r²SCAN with a U was up to 1.5 eV too narrow.", "r²SCAN+U+rVV10 can choose the wrong magnetic order, or give one to a crystal that really has none."], "values": {"formation_energy_eV_per_atom": -0.936, "energy_above_hull_meV_per_atom": 67, "band_gap_eV": 0.71, "gap_is_direct": false, "least_direct_gap_eV": 0.84, "density_g_per_cm3": 2.86, "volume_Å3_per_atom": 22.87, "magnetic_order": "ferromagnetic", "kind_of_order_is_decided_in_this_method": true, "net_moment_μB_per_formula_unit": 3.0, "dimensions_of_bonding": 1, "is_polar": false, "nearest_neighbours_Å": {"Mn–Cl": 2.18}, "neighbours": {"Mn": "6 Cl (2 at 2.18, 2 at 2.30 and 2 at 2.40 Å) [MnCl₆ octahedron, angles 84 to 95°]", "Cl1": "2 Mn at 2.30 and 2.40 Å (96° apart)", "Cl2": "1 Mn at 2.18 Å"}, "shortest_distances_of_other_pairs_Å": {"Mn–Mn": 3.51}, "lowest_mixture_of_other_formulas": [{"formula": "MnCl3", "space_group": "P-1", "share_of_atoms": 0.8, "formation_energy_eV_per_atom": -1.253, "structure_is_by_analogy": true}, {"formula": "Cl2", "share_of_atoms": 0.2}], "energy_above_that_mixture_meV_per_atom": 67}, "structure": {"cell": {"a": 5.944, "b": 6.913, "c": 5.868, "beta": 108.48}, "sites": [["Mn", "2e", 0, 0.1388, 0.25], ["Cl", "4g", 0.226, 0.115, 0.9975], ["Cl", "4g", 0.244, 0.354, 0.4665]], "relaxed_in": "r²SCAN+U+rVV10 (U = 1.7 eV on Mn)", "before_relaxation": {"source": "a calculated one, made by putting other elements into a structure from the Materials Project or the Crystallography Open Database and relaxing it with the learned potential PET-OMat", "space_group": "P2/c", "cell": {"a": 6.561, "b": 7.649, "c": 5.909, "beta": 107.01}, "sites": [["Mn", "2e", 0, 0.1294, 0.25], ["Cl", "4g", 0.2025, 0.1011, 0.994], ["Cl", "4g", 0.2181, 0.3206, 0.4553]]}}, "notes_on_the_results": {"notes": ["Through its 6 Cl, Mn shares edges with 2 Mn.", "The strongest bonds, judged by their lengths, form chains, and the shortest contact between those is Cl–Cl at 3.50 Å.", "Another structure of this formula, one built by analogy with a form of TcCl₄, in space group Pbca, lies 1 meV per atom below the crystal, which counts as a tie, and has nearly the same volume.", "Occupations of the d shells' natural orbitals, out of 1 for each spin, with U = 1.7 eV on Mn: Mn, majority 1.00 × 3, 0.65, 0.63 and minority 0.32, 0.30, 0.12, 0.11 × 2.", "The band gap is indirect, from Γ to the zone-boundary point k = (0.5, 0, 0). Both edges of the gap belong to the majority spin. The least direct gap within one spin lies at a point near k = (0.27, 0.5, −0.19). Here k is in the reciprocal axes of the conventional cell."]}, "run_times": {"relaxation_and_ground_state": ["r²SCAN+U+rVV10 single point, 2 runs (10 atoms, spin-polarised): 30 s (36 k-points) and 44 s (192 k-points) on 4 vCPUs.", "r²SCAN+U+rVV10 relaxation (10 atoms, 36 k-points, spin-polarised, 8 steps): 27 s on 4 vCPUs (Intel Xeon Platinum 8488C).", "r²SCAN+U+rVV10 relaxation, 3 runs (10 atoms, spin-polarised): from 3 s (224 k-points, 2 steps) to 4 s (72 k-points, 3 steps) on one H100 GPU, summing to 10 s.", "r²SCAN+U+rVV10 relaxation, 2 runs (spin-polarised, 4 steps): 36 s (20 atoms, 112 k-points) and 50 s (40 atoms, 56 k-points) on 16 vCPUs.", "r²SCAN+U+rVV10 single point, 2 runs (10 atoms, 72 k-points, spin-polarised, light settings): 14 to 20 s each on 4 vCPUs (Intel Xeon).", "r²SCAN+U+rVV10 single point, 26 runs (spin-polarised, light settings): from 3 s (10 atoms, 90 k-points) to 20 s (20 atoms, 60 k-points) on 16 vCPUs, summing to 4.0 min.", "r²SCAN+U+rVV10 single point with band energies, 3 runs (10 atoms, 224 k-points, spin-polarised): from 41 s (bands at 10 k-points) to 74 s (bands at 176 k-points) on 4 vCPUs (Intel Xeon), summing to 2.6 min.", "Together these used 1.8 vCPU-hours and 10 s of an H100."]}}